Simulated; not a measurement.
{"formula": "RhSbSe", "space_group": "P2_13", "property": "Seebeck coefficient against doping and temperature", "of": {"carriers": "holes"}, "method": {"name": "Boltzmann equation at a constant relaxation time, on r²SCAN's bands with spin–orbit coupling", "program": "The DFT code and BoltzTraP2 26.3.1", "known_error": "In our tests on 18 doped crystals with gaps under 1 eV in r²SCAN, it missed 76 measured coefficients by 24 μV/K in the median, and nine in ten by under 100."}, "notes": ["BoltzTraP2 interpolated the bands from 261 k-points that symmetry leaves distinct, and misses further points near the edges by about 2 meV.", "Each mass is that of one parabolic band with as many holes and the same conductivity or Seebeck coefficient. Those are of the holes alone, and count the undoped crystal's own among them.", "While one sign of carrier conducts, the coefficient depends on how the relaxation time changes with energy, and not on its length. The second set of values has scattering in proportion to the density of states, which in doped crystals missed measurements by more, nearly always falling short, and sometimes had the wrong sign.", "The highest power factor is sought among the dopings of 10¹⁷ to 10²¹ per cm³ that give the coefficient the carriers' own sign, and leave the Fermi level within 0.5 eV of the gap.", "Doping only moves the Fermi level in the static crystal's bands, which is crude at 10²¹ per cm³. Phonon drag and polarons are left out, and whether the crystal can be so doped or so heated isn't calculated."], "caution": "Some of these results are doubtful; see the notes after them.", "structure": {"cell": {"a": 6.224}, "sites": [["Rh", "4a", 0.2539, 0.2539, 0.2539], ["Sb", "4a", 0.6271, 0.6271, 0.6271], ["Se", "4a", 0.8713, 0.8713, 0.8713]], "relaxed_in": "r²SCAN", "starting_structure": "a calculated one from the Materials Project"}, "values": {"net_doping_per_cm3": [1e+18, 1e+19, 1e+20, 1e+21], "seebeck_coefficient_microvolt_per_K": {"300 K": [546, 350, 177, 58], "600 K": [655, 463, 271, 108], "900 K": [303, 478, 324, 144]}, "seebeck_coefficient_with_scattering_by_density_of_states_microvolt_per_K": {"300 K": [467, 272, 100, 11], "600 K": [570, 375, 186, 40], "900 K": [394, 418, 244, 75]}, "conductivity_over_relaxation_time_1e18_per_ohm_m_s": {"300 K": [0.07, 0.7, 6.7, 53], "600 K": [0.059, 0.58, 5.7, 45], "900 K": [0.2, 0.51, 4.5, 37]}, "undoped_seebeck_coefficient_microvolt_per_K": {"600 K": 427, "900 K": 224}, "undoped_seebeck_coefficient_with_scattering_by_density_of_states_microvolt_per_K": {"600 K": 613, "900 K": 359}, "undoped_conductivity_over_relaxation_time_1e18_per_ohm_m_s": {"600 K": 0.0072, "900 K": 0.18}, "undoped_carriers_of_each_sign_per_cm3": {"600 K": 9.3e+16, "900 K": 2.7e+18}, "fermi_level_below_the_valence_band_top_eV": {"300 K": [-0.1, -0.03, 0.04, 0.18], "600 K": [-0.26, -0.14, -0.01, 0.16], "900 K": [-0.37, -0.27, -0.1, 0.12]}, "conductivity_mass_in_electron_masses": {"300 K": [0.4, 0.4, 0.42, 0.54], "600 K": [0.48, 0.48, 0.5, 0.63], "900 K": [0.61, 0.61, 0.62, 0.76]}, "seebeck_mass_in_electron_masses": {"300 K": [1.5, 1.5, 1.7, 2.0], "600 K": [1.8, 1.8, 1.9, 2.0], "900 K": [1.9, 1.9, 1.9, 1.9]}, "highest_power_factor_over_relaxation_time_1e10_W_per_m_K2_s": {"300 K": 25, "600 K": 59, "900 K": 80}, "doping_at_that_power_factor_per_cm3": {"300 K": 3e+20, "600 K": 5e+20, "900 K": 7e+20}, "seebeck_coefficient_at_that_power_factor_microvolt_per_K": {"300 K": 111, "600 K": 155, "900 K": 172}, "gap_of_these_bands_eV": 0.83}, "ground_state": {"method": "r²SCAN", "program": "dft", "energy_above_hull_meV_per_atom": 0, "magnetic_order": "none"}, "notes_on_the_results": {"notes": ["The undoped crystal's own electrons and holes change the coefficient by 10 μV/K or more up to 10¹⁹ per cm³ at 900 K, and the second set's often at heavier doping and lower temperature too. Those values hang on the gap, and on giving electrons and holes the same relaxation time. r²SCAN usually makes a gap too narrow. HSE06 gives these bands a gap of 1.13 eV.", "The bands have a gap of 0.83 eV, against a gap of 0.88 eV without spin–orbit coupling.", "Within 0.3 eV of their top, the valence bands have maxima at a point near k = (0.38, 0.35, 0) (12 valleys, with one spin), at a point near k = (0.38, 0.35, 0) (12 valleys, with one spin, 0.07 eV lower) and at a point near k = (0.5, 0.37, 0.02) (6 valleys, 0.25 eV lower). Here k is in the reciprocal axes of the conventional cell. Valleys with a barrier of under 15 meV between them count as one. Where the coupling parts the spins, a valley that is named for a point may lie beside it.", "The undoped values hang on the gap, and the coefficient above all on the assumption that electrons and holes have the same relaxation time. At 600 K they hold only for a perfect crystal, since a real one's defects can outnumber so few carriers. At 300 K the gap is too wide for the sums to give them.", "The remaining notes are on the crystal's structure and ground state.", "Without spin–orbit coupling, a narrow gap in r²SCAN of a compound of Sb, Te, Hg or Tl can be too wide as well as too narrow."]}, "run_times": {"this_property": ["r²SCAN+SOC single point with band energies, 4 runs (12 atoms, 5×5×5 k-mesh): from 14 s (bands at 2 k-points) to 96 s (bands at 136 k-points) on 16 vCPUs (AMD EPYC), summing to 3.8 min.", "BoltzTraP2, band interpolation and Boltzmann transport (12 atoms, 20 bands, 261 irreducible k-points): 12 s on 4 vCPUs (AMD EPYC).", "BoltzTraP2, band interpolation and search for valleys (12 atoms, 20 bands, 261 irreducible k-points): 10 s on 4 vCPUs (AMD EPYC).", "Together these used 61 vCPU-minutes."]}}